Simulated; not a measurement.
{"formula": "HgGa4As4S", "space_group": "R3m", "property": "Bader charges", "method": {"name": "r²SCAN, with Bader's analysis of the density", "program": "our DFT code", "known_error": "In our tests on over 100 crystals, our DFT code's and VASP's mean charges of an element differed by 0.01 e in the median, and by about 0.3 e at most, in perchlorates, where our DFT code's match a calculation with all the electrons."}, "notes": ["Sites are numbered by element in the order of the structure's list, and are given only where an element's atoms differ by 0.05 e or more.", "A Bader charge is not an oxidation state: in a salt it's usually smaller, and in an alloy it also counts how the atoms share the space.", "Our own script averages the atoms' charges, and gives any maximum of the density on a bond between two like atoms of a non-metal or metalloid to those atoms.", "The values leave out spin–orbit coupling."], "caution": "The crystal's structure or ground state is in some doubt; see the notes after the results.", "structure": {"cell": {"a": 4.024, "c": 49.834}, "sites": [["Hg", "3a", 0, 0, 0], ["Ga", "3a", 0, 0, 0.1982], ["Ga", "3a", 0, 0, 0.4004], ["Ga", "3a", 0, 0, 0.5968], ["Ga", "3a", 0, 0, 0.7993], ["As", "3a", 0, 0, 0.0511], ["As", "3a", 0, 0, 0.2475], ["As", "3a", 0, 0, 0.4497], ["As", "3a", 0, 0, 0.8486], ["S", "3a", 0, 0, 0.6426]], "relaxed_in": "r²SCAN", "starting_structure": "a calculated one, made by putting other elements into a structure from the Materials Project or the Crystallography Open Database and relaxing it with the learned potential PET-OMat"}, "values": {"mean_charges_e": {"Hg": 0.43, "Ga": 0.8, "As": -0.72, "S": -0.76}, "charges_of_unlike_sites_e": {"Ga1": 0.76, "Ga2": 0.76, "Ga3": 0.91, "Ga4": 0.76, "As1": -0.59, "As2": -0.76, "As3": -0.76, "As4": -0.76}, "mean_basin_volumes_Å3": {"Hg": 25.7, "Ga": 16.5, "As": 28.8, "S": 25.9}}, "ground_state": {"method": "r²SCAN", "program": "our DFT code", "energy_above_hull_meV_per_atom": 13, "magnetic_order": "none"}, "notes_on_the_results": {"notes": ["The remaining notes are on the crystal's structure and ground state.", "Without spin–orbit coupling, a narrow gap in r²SCAN of a compound of Sb, Te, Hg or Tl can be too wide as well as too narrow."]}, "run_times": {"this_property": ["Our DFT code, r²SCAN single point with Bader charges (10 atoms, 196 k-points): 24 s on 4 vCPUs (AMD EPYC)."]}}